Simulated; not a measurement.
{"material": "amorphous SiO₂/largely crystalline HfO₂ with an oxide layer of 50% Sc and 50% Y", "family": "dipole layers between amorphous silica and largely crystalline hafnia", "design": {"dopant": "Y", "codopant": "Sc", "share": 50}, "added_cations_1e14_per_cm2": {"Sc": 3.63, "Y": 3.63}, "method": "Learned potentials made this structure. NEP89 quenched the two films, and PET-MAD relaxed them, and then, with every mass set to 25 u, melted the middle of the stack at 5000 K, held it at 3200 K for 4.5 ps, cooled it to 1400 K in 9 ps and then to 100 K, and relaxed it. r²SCAN at 500 eV (PAW, Γ point, dipole correction) then relaxed it for up to 12 steps, towards 0.12 eV/Å. Atoms tagged 0 stayed where the potentials put them, and those tagged 2 moved as one body. The undoped stacks' and crystalline oxides' values were calculated beforehand in the DFT code, with the same PAW files. A threshold shift is the vacuum step of a blank, which is the same stack with a layer of HfO₂, less this stack's.", "check_against_measurements": "This method missed its check: for six elements, differences between mean shifts were 0.32 V off, where 0.25 was allowed and predicting no change gives 0.44. That supports a large change's direction, and not its size. The other quantities are unchecked. Measured with Sc alone, in other stacks: −0.05 V for a whole film of its oxide, with fixed charge taken out (Adachi et al., ECS Transactions 11(4), 157, 2007). Measured with Y alone, in other stacks: −0.14 V for 0.1 nm of its oxide, and −0.22 V for 0.7 nm (Zheng et al., IEEE Transactions on Electron Devices, 2022).", "limits": "There is no silicon channel, gate metal or fixed charge, and the layer was put at the interface by hand. The potentials have no explicit long-range electrostatics. PET-MAD's energies favour large dipoles more than r²SCAN's do, so it probably exaggerates differences between layers. The slab's free faces can set its gap. The melt's height is fixed by an assumed volume for each oxide, which the added thickness mostly repeats.", "note": "This is one small glass. Its step scatters from glass to glass by 0.6 to 1.2 V, depending on the layer, so only the mean of many is a prediction. A state's shares are as the DFT code divides it among the atoms, and another division would give other shares.", "zero_of_the_shifts": "The blank only adds HfO₂ to HfO₂, which should shift nothing, yet its vacuum step lies 0.26 ± 0.05 V from that of the stack with no layer, for an unknown cause. So the zero of these shifts is unsure by about that much, and those from the blank were mostly more negative than the measured ones.", "threshold_shift_of_all_cells_V": {"mean": -0.287, "standard_error": 0.081, "cells": 128, "mean_from_the_stack_with_no_layer": -0.023}, "r2SCAN": {"vacuum_step_hafnia_less_silica_eV": 0.133, "slab_gap_eV": 3.621, "highest_filled_state_shares": {"O": 0.95, "Si": 0.0, "Hf": 0.05, "Y": 0.0, "Sc": 0.0}, "lowest_empty_state_shares": {"O": 0.56, "Si": 0.09, "Hf": 0.06, "Y": 0.2, "Sc": 0.09}, "threshold_shift_V": -1.409, "largest_force_left_eV_per_angstrom": 0.069, "dopants": {"Sc": {"effective_coordination_number": 4.61, "oxygen_bond_angstrom": 2.048, "share_of_its_oxygens_on_Si": 0.39, "share_of_its_oxygens_on_Hf": 0.61}, "Y": {"effective_coordination_number": 5.63, "oxygen_bond_angstrom": 2.319, "share_of_its_oxygens_on_Si": 0.74, "share_of_its_oxygens_on_Hf": 0.37}}, "Si_O_Si_bridges": 39, "oxygens_on_one_Si": 18, "O_O_bonds": 0}, "structure_from_the_learned_potentials": {"cell_angstrom": [10.5, 10.5, 29.0], "elements": "O O O O O O Si O Si Si Si O O O O O Si Si Si O O O O O O Si Si Si O O O Si O O O O Si O O O O Si O O O O Si Si O O Si Si O O Si O O O O O Si Si Si Si O O O Si O O O Si O O Hf O O Hf Hf Hf O O O Hf O O O O Hf O O O Hf O O Hf O O O O Hf O Hf O O Hf O O O O O O Hf Hf Hf O Hf Hf O O O Hf Hf O Hf O O O Hf O Hf O O O O O O O O Hf Hf O O Hf O Y O Y O Sc O Sc O Sc Y O Sc O O Y O O O O", "tags": "01000110010010111010110110011101111010000110111101110000110000011010101022221112112112212212212122211122122221112211111112221112121121212122221111111111111111111111", "positions_angstrom": [[2.609, 7.785, 8.286], [6.157, 7.742, 12.04], [5.663, 5.964, 8.503], [4.306, 8.141, 6.338], [8.296, 1.01, 6.175], [7.439, 0.662, 12.826], [1.632, 0.458, 10.335], [8.242, 5.737, 7.498], [5.286, 4.387, 8.437], [9.869, 6.26, 13.054], [10.488, 8.053, 6.452], [6.395, 3.799, 7.428], [2.812, 5.827, 12.002], [2.153, 3.563, 5.718], [4.986, 4.039, 9.995], [1.529, 9.719, 9.304], [1.486, 5.741, 11.107], [8.825, 5.439, 6.012], [1.292, 8.144, 9.098], [3.838, 4.085, 7.775], [4.496, 1.508, 9.815], [3.651, 8.409, 13.242], [0.274, 1.742, 6.008], [9.567, 5.339, 14.362], [0.173, 10.066, 20.056], [6.728, 1.001, 6.505], [0.624, 3.317, 6.252], [3.634, 5.932, 18.873], [7.642, 6.995, 9.834], [8.147, 1.129, 10.23], [6.477, 1.127, 8.133], [5.507, 0.395, 9.236], [0.227, 5.288, 12.039], [6.097, 10.292, 10.677], [2.66, 3.518, 14.393], [6.797, 8.0, 7.522], [0.956, 3.28, 9.312], [1.538, 8.068, 5.934], [9.853, 0.628, 8.202], [2.889, 5.972, 6.263], [6.051, 10.086, 6.081], [3.558, 8.195, 14.872], [9.967, 2.865, 9.827], [4.785, 4.361, 5.358], [0.562, 4.038, 16.095], [1.625, 4.559, 10.009], [3.229, 2.23, 13.535], [9.634, 1.289, 9.689], [9.567, 6.902, 5.714], [4.729, 1.575, 13.927], [7.591, 0.102, 11.31], [7.63, 7.648, 11.328], [9.976, 4.324, 5.682], [4.895, 9.647, 8.403], [7.15, 6.618, 8.315], [6.222, 2.207, 5.521], [2.317, 5.745, 17.959], [1.17, 7.223, 10.436], [7.487, 4.775, 5.249], [0.604, 3.731, 7.807], [3.409, 4.463, 6.241], [5.507, 8.925, 7.084], [6.265, 3.812, 5.807], [4.72, 2.707, 10.904], [3.736, 6.56, 15.043], [0.049, 7.833, 8.104], [0.489, 7.353, 13.504], [2.859, 7.511, 6.703], [8.54, 6.748, 12.306], [9.984, 9.557, 6.103], [0.05, 0.545, 10.833], [9.77, 0.587, 6.596], [8.959, 3.575, 21.737], [1.966, 8.826, 21.744], [7.209, 10.24, 22.222], [3.709, 1.18, 23.751], [0.344, 2.356, 19.598], [0.338, 8.857, 16.414], [0.075, 0.929, 18.356], [5.461, 2.327, 23.325], [3.554, 7.43, 19.571], [3.667, 4.62, 19.84], [3.714, 8.871, 23.702], [8.52, 0.549, 15.001], [4.12, 3.856, 16.869], [1.962, 6.104, 21.934], [7.212, 6.431, 23.746], [0.482, 7.583, 19.449], [7.21, 4.99, 22.221], [1.961, 3.576, 21.74], [6.589, 6.898, 16.383], [5.464, 3.573, 21.738], [3.71, 10.239, 22.226], [7.308, 9.412, 14.574], [8.96, 8.824, 21.74], [5.357, 5.237, 16.044], [0.212, 6.431, 23.749], [5.459, 0.853, 21.937], [7.211, 1.181, 23.747], [0.064, 4.958, 20.07], [7.344, 5.794, 18.292], [7.029, 4.381, 16.658], [8.96, 2.328, 23.322], [3.712, 3.622, 23.696], [3.722, 9.934, 20.088], [1.963, 7.575, 23.326], [1.961, 0.854, 21.936], [0.21, 1.182, 23.749], [3.713, 6.429, 23.747], [2.097, 1.921, 17.664], [3.463, 2.738, 11.964], [10.149, 1.413, 16.334], [0.211, 10.241, 22.225], [3.711, 4.99, 22.22], [8.988, 8.522, 19.546], [7.234, 10.022, 20.033], [3.606, 2.974, 18.496], [0.285, 5.882, 18.306], [5.212, 1.941, 18.748], [7.279, 0.494, 16.551], [10.149, 9.804, 14.743], [5.462, 7.576, 23.322], [1.961, 2.327, 23.324], [0.21, 8.872, 23.7], [5.357, 8.577, 19.703], [5.085, 6.011, 18.121], [5.632, 4.685, 14.064], [8.961, 0.851, 21.934], [1.965, 8.975, 19.652], [5.459, 8.825, 21.738], [6.769, 0.799, 18.473], [9.203, 4.516, 17.885], [5.462, 6.102, 21.932], [5.666, 9.546, 18.026], [7.208, 8.873, 23.697], [1.483, 9.768, 17.816], [7.211, 3.624, 23.698], [8.537, 1.727, 18.745], [0.208, 3.623, 23.696], [0.211, 4.991, 22.222], [8.962, 7.576, 23.325], [8.962, 6.103, 21.934], [7.053, 7.494, 19.573], [9.186, 3.457, 19.698], [2.099, 1.129, 14.045], [5.553, 9.824, 13.327], [8.31, 9.142, 11.308], [1.468, 5.541, 14.892], [0.486, 6.918, 16.431], [1.474, 2.302, 15.804], [2.486, 0.012, 11.591], [8.991, 3.996, 15.831], [6.09, 2.688, 11.735], [6.375, 2.793, 13.615], [4.678, 6.253, 12.758], [2.132, 8.798, 15.285], [6.545, 8.856, 16.317], [8.157, 2.531, 14.625], [1.833, 1.896, 9.529], [1.4, 9.538, 13.229], [4.797, 9.077, 15.365], [8.978, 6.963, 18.216], [7.436, 4.692, 19.938], [9.336, 9.537, 17.78]]}, "structure_after_r2SCAN": {"cell_angstrom": [10.5, 10.5, 29.0], "elements": "O O O O O O Si O Si Si Si O O O O O Si Si Si O O O O O O Si Si Si O O O Si O O O O Si O O O O Si O O O O Si Si O O Si Si O O Si O O O O O Si Si Si Si O O O Si O O O Si O O Hf O O Hf Hf Hf O O O Hf O O O O Hf O O O Hf O O Hf O O O O Hf O Hf O O Hf O O O O O O Hf Hf Hf O Hf Hf O O O Hf Hf O Hf O O O Hf O Hf O O O O O O O O Hf Hf O O Hf O Y O Y O Sc O Sc O Sc Y O Sc O O Y O O O O", "tags": "01000110010010111010110110011101111010000110111101110000110000011010101022221112112112212212212122211122122221112211111112221112121121212122221111111111111111111111", "positions_angstrom": [[2.609, 7.785, 8.286], [6.019, 7.64, 11.855], [5.663, 5.964, 8.503], [4.306, 8.141, 6.338], [8.296, 1.01, 6.175], [7.428, 0.592, 12.749], [1.686, 0.454, 10.268], [8.242, 5.737, 7.498], [5.286, 4.387, 8.437], [9.751, 6.131, 12.919], [10.488, 8.053, 6.452], [6.395, 3.799, 7.428], [2.519, 5.667, 12.183], [2.153, 3.563, 5.718], [4.967, 4.07, 10.003], [1.51, 9.756, 9.194], [1.356, 5.742, 11.068], [8.825, 5.439, 6.012], [1.297, 8.171, 9.084], [3.838, 4.085, 7.775], [4.454, 1.528, 9.689], [3.62, 8.239, 13.025], [0.274, 1.742, 6.008], [9.61, 5.074, 14.132], [0.221, 9.736, 19.773], [6.728, 1.001, 6.505], [0.624, 3.317, 6.252], [3.667, 5.626, 18.582], [7.687, 6.925, 9.814], [8.188, 1.059, 10.2], [6.477, 1.127, 8.133], [5.489, 0.403, 9.21], [-0.085, 5.318, 11.655], [6.065, 10.299, 10.636], [2.694, 3.348, 14.278], [6.797, 8.0, 7.522], [0.967, 3.294, 9.31], [1.538, 8.068, 5.934], [9.853, 0.628, 8.202], [2.889, 5.972, 6.263], [6.051, 10.086, 6.081], [3.561, 8.006, 14.654], [9.994, 2.85, 9.848], [4.785, 4.361, 5.358], [0.609, 3.904, 15.955], [1.656, 4.598, 9.95], [3.246, 2.078, 13.408], [9.675, 1.271, 9.697], [9.567, 6.902, 5.714], [4.74, 1.41, 13.739], [7.577, 0.043, 11.246], [7.547, 7.568, 11.306], [9.976, 4.324, 5.682], [4.895, 9.647, 8.403], [7.15, 6.618, 8.315], [6.222, 2.207, 5.521], [2.383, 5.452, 17.632], [1.246, 7.286, 10.449], [7.487, 4.775, 5.249], [0.604, 3.731, 7.807], [3.409, 4.463, 6.241], [5.507, 8.925, 7.084], [6.265, 3.812, 5.807], [4.721, 2.669, 10.826], [3.764, 6.38, 14.823], [0.049, 7.833, 8.104], [0.402, 7.198, 13.333], [2.859, 7.511, 6.703], [8.341, 6.684, 12.383], [9.984, 9.557, 6.103], [0.116, 0.524, 10.823], [9.77, 0.587, 6.596], [9.04, 3.222, 21.441], [2.047, 8.473, 21.448], [7.29, 9.887, 21.927], [3.79, 0.827, 23.455], [0.38, 2.018, 19.374], [0.339, 8.607, 16.164], [0.097, 0.639, 18.107], [5.542, 1.974, 23.029], [3.56, 7.099, 19.311], [3.731, 4.322, 19.55], [3.796, 8.518, 23.406], [8.518, 0.338, 14.757], [4.253, 3.587, 16.69], [2.043, 5.751, 21.639], [7.293, 6.078, 23.451], [0.556, 7.263, 19.124], [7.292, 4.637, 21.925], [2.043, 3.224, 21.444], [6.612, 6.655, 16.094], [5.545, 3.22, 21.442], [3.792, 9.886, 21.93], [7.304, 9.185, 14.275], [9.042, 8.471, 21.445], [5.385, 5.026, 15.804], [0.294, 6.078, 23.453], [5.541, 0.5, 21.641], [7.292, 0.828, 23.451], [0.141, 4.627, 19.753], [7.402, 5.494, 18.056], [7.063, 4.149, 16.34], [9.041, 1.975, 23.026], [3.794, 3.269, 23.4], [3.804, 9.571, 19.784], [2.044, 7.222, 23.031], [2.043, 0.501, 21.64], [0.292, 0.829, 23.453], [3.794, 6.076, 23.451], [2.138, 1.678, 17.426], [3.47, 2.686, 11.867], [10.15, 1.258, 16.1], [0.292, 9.888, 21.929], [3.793, 4.637, 21.925], [9.042, 8.2, 19.274], [7.349, 9.683, 19.753], [3.689, 2.656, 18.266], [0.335, 5.549, 17.987], [5.278, 1.6, 18.508], [7.289, 0.233, 16.291], [10.172, 9.637, 14.506], [5.543, 7.223, 23.027], [2.042, 1.974, 23.029], [0.292, 8.519, 23.404], [5.395, 8.174, 19.421], [5.145, 5.803, 17.884], [5.586, 4.514, 13.797], [9.042, 0.498, 21.638], [2.013, 8.658, 19.365], [5.541, 8.472, 21.442], [6.823, 0.458, 18.231], [9.195, 4.214, 17.637], [5.543, 5.749, 21.636], [5.765, 9.19, 17.78], [7.29, 8.52, 23.401], [1.505, 9.501, 17.539], [7.292, 3.271, 23.403], [8.573, 1.424, 18.481], [0.289, 3.27, 23.4], [0.292, 4.638, 21.926], [9.043, 7.223, 23.03], [9.043, 5.75, 21.639], [7.142, 7.156, 19.344], [9.235, 3.143, 19.424], [2.108, 0.97, 13.862], [5.482, 9.675, 13.136], [8.235, 9.06, 11.246], [1.503, 5.364, 14.652], [0.538, 6.688, 16.174], [1.473, 2.127, 15.631], [2.591, -0.064, 11.452], [9.039, 3.726, 15.625], [6.122, 2.544, 11.566], [6.409, 2.633, 13.462], [4.578, 6.059, 12.55], [2.13, 8.594, 15.048], [6.589, 8.594, 16.033], [8.178, 2.332, 14.43], [1.846, 1.911, 9.494], [1.409, 9.372, 13.038], [4.797, 8.891, 15.142], [9.031, 6.654, 17.921], [7.486, 4.372, 19.675], [9.344, 9.256, 17.498]]}, "run_times": ["melt and quench of 2 cells with the learned potential PET-MAD, 64 runs (164 atoms): 2,066 to 5,312 s each on 4 vCPUs (AMD EPYC, Intel Xeon).", "r²SCAN relaxation, 128 runs (164 atoms): 88 to 698 s each on 16 vCPUs (AMD EPYC, Intel Xeon).", "HSE06 single point, 4 runs (164 atoms): 453 to 908 s each on 16 vCPUs (AMD EPYC, Intel Xeon)."]}